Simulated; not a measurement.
{"what": "The least recoil energy that knocks AlF off a surface, as in sputtering and in the ion step of plasma atomic layer etching", "surface": "bare Al(111), then modified (added F: 4 in the cell, or 4.8 per nm²)", "kick": "It's given to the group AlF, led by its Al, with ligands that it shared with its neighbours, along the outward normal. All its atoms get the same velocity, whereas a real collision usually hits one. Of a recoil of the Al alone, only 59% would be the motion of the group as a whole, so its threshold could be quite different.", "series": "Other records change the material, its ending, the modifier, its coverage, the kicked atoms or the angle.", "method": "Born–Oppenheimer molecular dynamics in plane-wave PAW DFT, with r²SCAN in VASP, a cutoff of 400 eV and no dipole correction. It has a shifted 2×2 mesh, Gaussian smearing of 0.2 eV, whose free energy it follows, and the PAW files Al and F.", "search": "The kicked atoms are given one common velocity, and the rest start still, at 0 K. Velocity Verlet moves them on VASP's forces, with no thermostat and a time step that keeps each move under about 0.1 Å. As bonds stretch, the electrons are solved again from spin-polarised starts, and a lower state is taken. A trial near the threshold then goes back to about where that state became the lower. The energy that it still gains is added to the outward motion of the kicked atoms and their ligands. A trial ends once the leading atom has turned back, or has come clear, with whatever it carries, by 2.5 Å more than the covalent radii's sum and at least 4 Å, or by 0.8 Å less once it's over the whole slab and pulled by under 0.2 eV/Å. One that does neither in 1.6 ps or 700 steps, or that nears the slab's next image, counts as not leaving. One that is clear counts as leaving if it has energy to spare. That is its kinetic energy along the normal, less the binding that remains and the numerical drift of the total energy, of which a hot molecule, or one with atoms that weren't kicked, is charged only its rise's share. The binding comes from the slab and the fragment calculated apart, each neutral and as it stands. Kicks are tried until one that takes it off and one that doesn't lie within 6%. That assumes that a stronger kick never does less, which can fail where the atom runs into others or can take them with it. Where that seemed likely, a weaker kick was tried too.", "limits": "This is one site and one direction, and counts only the first flight. What leaves is taken to be neutral, and the electrons stay in their lowest state that was found. Their total spin is free to change, which a real flight may be too quick for, and would then cost more. There are no vibrations, which would spread the threshold, and no spin–orbit coupling, which would lower it for a heavy open-shell atom. It isn't the ion energy at which sputtering begins, since an ion passes on only part of its energy, and that has to be turned outwards.", "check_against_measurements": "Three thresholds in r²SCAN were checked against electron-beam damage. A threshold's largest part is the energy to free an atom, which was checked by 24 elements' cohesive energies, without zero-point or spin–orbit terms. In r²SCAN those are a mean of 0.36 eV (6%) off, and the differences between elements 0.51 eV (25%), of which 94% have the right sign. The three thresholds meet the marks that were set beforehand, but those differences miss theirs, of 20%, so a comparison between elemental solids is rough. Al's own cohesive energy is 3.61 eV, 6.5% over the measured one (Kittel, 2005). Its bonds to other elements weren't checked.", "slab": "Al₆₀F₄, over 83 Å². The slab was cut from the bulk crystal, with 5 atomic layers. The lowest 2 are held at the bulk's places. The modified layer is the lowest, in r²SCAN+rVV10 in our DFT code, of those that learned potentials proposed after 6,416 trial structures. A plasma leaves a layer that is less ordered, and often thicker. Its lattice is r²SCAN+rVV10's, from our DFT code. Its free atoms were relaxed in r²SCAN in VASP, to a largest force of 0.04 eV/Å.", "threshold_in_r²SCAN": {"eV": 5.34, "between_eV": [5.2, 5.486], "found": "as the middle of those two kicks, to within 2.7%", "the_Al_leaves_just_above_it_as": "AlF", "ratio_to_the_frozen_removal_energy": 1.05}, "the_kicked_atoms": {"about": "In r²SCAN, before the kick. Bonds are judged by distance, up to 1.25 times the covalent radii's sum, but none is counted between a compound's cations, and only one for an H on a non-metal. Bader's charges scatter by about 0.1 e between like atoms.", "kicked_mass_Da": 46.0, "depth_of_the_Al_under_the_highest_atom_Å": 4.36, "bonds_to_the_rest_Å": {"Al–Al": [2.76, 2.79, 2.82, 2.86, 2.92, 2.95, 2.98, 3.01], "F–Al": [1.72]}, "bonds_within_the_group_Å": {"Al–F": [2.03]}, "in_the_way": "Going straight, a kicked Al would pass 1.73 Å from Al 48. They're 3.22 Å apart at rest, and their covalent radii sum to 2.42. So it probably has to squeeze past, and the threshold may not be a measure of its bonds alone.", "Bader_charges_e": {"the_kicked_Al": 0.43, "the_whole_group": -0.49, "mean_of_the_atoms_that_hold_it": {"Al": 0.35}}}, "frozen_removal_energy": {"about": "The energy to take the kicked atoms far away with every atom frozen, theirs and the slab's, as single points on the r²SCAN structure. The slab and the free atoms are each neutral, and each the lowest that a few starting spins led to. The other methods start from r²SCAN's electronic states, and only rVV10 has long-range dispersion. Nothing relaxes, so it's more than a desorption energy.", "eV": {"r²SCAN": 5.1, "r²SCAN+rVV10": 5.3, "PBEsol": 5.0, "RPBE": 4.03}, "the_methods": "agree that it costs energy", "spread_eV": 1.27, "spread_%_of_r²SCAN's": 24.9, "moments_in_r²SCAN_μB": {"free AlF": 0, "the slab that is left": 0.47}}, "trials_in_r²SCAN": [{"kick_eV": 5.2, "outcome": "the Al turned back", "after_fs": 318, "steps_calculated": 111, "highest_rise_of_the_group's_centre_Å": 3.25, "gained_by_changes_of_spin_state_eV": 0.03, "drift_of_the_total_energy_%_of_the_kick": 1.1}, {"kick_eV": 5.486, "outcome": "AlF leaves", "after_fs": 305, "steps_calculated": 106, "highest_rise_of_the_group's_centre_Å": 5.3, "kinetic_energy_along_the_normal_eV": 0.24, "binding_that_remains_eV": 0.07, "spare_eV": 0.18, "gained_by_changes_of_spin_state_eV": 0.03, "drift_of_the_total_energy_%_of_the_kick": -0.3}, {"kick_eV": 5.788, "outcome": "AlF leaves", "after_fs": 473, "steps_calculated": 155, "highest_rise_of_the_group's_centre_Å": 5.9, "kinetic_energy_along_the_normal_eV": 0.08, "binding_that_remains_eV": 0.05, "spare_eV": 0.1, "gained_by_changes_of_spin_state_eV": 0.03, "drift_of_the_total_energy_%_of_the_kick": -1.2}, {"kick_eV": 6.106, "outcome": "AlF leaves", "after_fs": 234, "steps_calculated": 84, "highest_rise_of_the_group's_centre_Å": 4.99, "kinetic_energy_along_the_normal_eV": 0.29, "binding_that_remains_eV": 0.12, "spare_eV": 0.18, "gained_by_changes_of_spin_state_eV": 0.02, "drift_of_the_total_energy_%_of_the_kick": -0.4}, {"kick_eV": 6.47, "outcome": "AlF leaves", "after_fs": 196, "steps_calculated": 79, "highest_rise_of_the_group's_centre_Å": 4.88, "kinetic_energy_along_the_normal_eV": 0.54, "binding_that_remains_eV": 0.05, "spare_eV": 0.49, "gained_by_changes_of_spin_state_eV": 0.02, "drift_of_the_total_energy_%_of_the_kick": -0.1}, {"kick_eV": 7.439, "outcome": "AlF leaves", "after_fs": 151, "steps_calculated": 81, "highest_rise_of_the_group's_centre_Å": 4.93, "kinetic_energy_along_the_normal_eV": 1.5, "binding_that_remains_eV": 0.04, "spare_eV": 1.44, "gained_by_changes_of_spin_state_eV": 0.03, "drift_of_the_total_energy_%_of_the_kick": 0.4}], "the_slowest_flight_that_left": {"about": "In r²SCAN, after the kick of 5.486 eV. The rise, the kinetic energy and the pull are along the normal, for the centre of mass of the kicked atoms with any ligands that hung on them, less any that have broken away. Their moment is that within the PAW spheres, which hold only part of it.", "columns": ["fs", "rise_Å", "kinetic_energy_eV", "the_cell's_potential_energy_eV", "pull_back_eV_per_Å", "moment_μB"], "rows": [[12.57, 0.58, 4.52, 0.76, 2.61, 0.0], [25.0, 1.08, 3.03, 1.85, 3.29, 0.0], [38.59, 1.5, 1.8, 2.42, 2.2, 0.0], [59.81, 2.01, 1.06, 2.87, 1.06, 0.0], [88.81, 2.54, 0.61, 4.02, 0.45, 0.0], [118.23, 3.0, 0.55, 4.37, 0.16, 0.05], [154.19, 3.53, 0.48, 4.34, 0.14, 0.03], [190.15, 4.03, 0.42, 4.28, 0.18, 0.04], [229.38, 4.51, 0.31, 4.56, 0.25, 0.05], [275.14, 5.0, 0.26, 4.54, 0.02, 0.03]], "hardest_pull_eV_per_Å": 3.29, "at_a_rise_of_Å": 1.08, "as_AlF_comes_clear": {"angle_from_the_normal_deg": 14, "kinetic_energy_of_its_sideways_motion_eV": 0.01, "kinetic_energy_of_its_rotation_and_vibration_eV": 0.29, "kinetic_energy_of_the_slab_eV": 0.53, "largest_move_of_an_atom_of_the_slab_Å": 1.75}}, "tests_of_the_method": {"The frozen removal energy in r²SCAN on a shifted 4×4 mesh": {"eV": 5.32, "difference_eV": 0.22, "difference_%": 4.2}}, "structure": {"about": "In Å, with atoms counted from 0.", "cell": [[9.77, 0.0, 0.0], [-4.885, 8.461, 0.0], [0.0, 0.0, 27.8]], "symbols": ["Al", "Al", "Al", "Al", "Al", "Al", "Al", "Al", "Al", "Al", "Al", "Al", "Al", "Al", "Al", "Al", "Al", "Al", "Al", "Al", "Al", "Al", "Al", "Al", "Al", "Al", "Al", "Al", "Al", "Al", "Al", "Al", "Al", "Al", "Al", "Al", "Al", "Al", "Al", "Al", "Al", "Al", "Al", "Al", "Al", "Al", "Al", "Al", "Al", "Al", "Al", "Al", "Al", "Al", "Al", "Al", "Al", "Al", "Al", "Al", "F", "F", "F", "F"], "positions": [[-1.628, 2.82, 2.0], [-1.628, 5.64, 2.0], [-4.071, 7.051, 2.0], [0.814, 1.41, 2.0], [0.814, 4.23, 2.0], [3.256, 0.0, 2.0], [3.256, 2.82, 2.0], [3.256, 5.64, 2.0], [0.814, 7.051, 2.0], [5.699, 1.41, 2.0], [5.699, 4.23, 2.0], [8.141, 0.0, 2.0], [-0.814, 1.41, 4.303], [-0.814, 4.23, 4.303], [-3.256, 5.64, 4.303], [1.628, 0.0, 4.303], [1.628, 2.82, 4.303], [-0.814, 7.051, 4.303], [4.071, 1.41, 4.303], [4.071, 4.23, 4.303], [1.628, 5.64, 4.303], [6.513, 0.0, 4.303], [6.513, 2.82, 4.303], [4.071, 7.051, 4.303], [-0.011, -0.003, 6.701], [-0.012, 2.811, 6.716], [-2.446, 4.213, 6.688], [-2.448, 7.036, 6.682], [2.429, 1.4, 6.69], [-0.01, 5.636, 6.672], [4.885, -0.02, 6.694], [4.873, 2.802, 6.675], [2.436, 4.224, 6.658], [2.439, 7.039, 6.673], [7.33, 1.399, 6.687], [4.867, 5.624, 6.698], [-4.066, 7.026, 9.065], [0.82, 1.418, 9.058], [-1.652, 2.825, 9.078], [-1.641, 5.632, 9.06], [3.265, -0.003, 9.047], [0.815, 4.247, 9.05], [0.828, 7.016, 9.079], [5.711, 1.407, 9.061], [3.257, 2.833, 9.038], [3.232, 5.609, 9.114], [8.131, -0.036, 9.054], [5.695, 4.227, 9.14], [-4.121, 4.268, 14.34], [1.654, 0.029, 11.379], [-0.811, 1.398, 11.376], [-3.224, 2.796, 11.594], [-3.173, 5.712, 11.618], [1.611, 2.837, 11.357], [-0.797, 4.219, 11.352], [6.523, -0.004, 11.384], [4.034, 4.259, 11.525], [4.094, -1.374, 11.362], [4.097, 7.069, 11.35], [4.07, 1.457, 11.35], [-3.339, 2.911, 13.635], [-4.188, 4.259, 15.974], [-5.649, 4.312, 13.546], [-3.287, 5.6, 13.644]], "held_atoms": [0, 1, 2, 3, 4, 5, 6, 7, 8, 9, 10, 11, 12, 13, 14, 15, 16, 17, 18, 19, 20, 21, 22, 23], "kicked_atoms": [52, 63], "direction_of_the_kick": [0, 0, 1], "moves_of_over_0.2_Å_by_the_end_of_the_trial_at_5.486_eV": {"Al 47": [0.02, 0.1, 0.31], "Al 48": [-0.1, -0.2, 0.28], "Al 51": [-0.06, -0.08, 0.2], "Al 52": [0.72, 0.6, 6.05], "Al 56": [-0.14, 0.04, 0.3], "F 60": [0.29, 0.4, -0.16], "F 61": [-0.76, -1.47, -0.57], "F 62": [0.07, 0.33, 0.01], "F 63": [1.76, 2.12, 4.24]}}, "run_times": ["r²SCAN relaxation in VASP (64 atoms): 868 s on 32 vCPUs (Intel Xeon).", "single point in VASP (r²SCAN), 9 runs (62 to 64 atoms): 184 to 1,092 s each on 32 vCPUs (AMD EPYC, Intel Xeon).", "single points of a free atom or molecule in VASP, in several spin states (r²SCAN), 6 runs (2 atoms): 28 to 62 s each on 16 vCPUs (AMD EPYC, Intel Xeon).", "a leg of a r²SCAN trajectory in VASP, 9 runs (64 atoms): 574 to 7,021 s each on 32 vCPUs (AMD EPYC, Intel Xeon).", "single points in VASP (r²SCAN, r²SCAN+rVV10, PBEsol, RPBE), 2 runs (62 to 64 atoms): 176 to 598 s each on 32 vCPUs (AMD EPYC, Intel Xeon).", "single points of a free atom or molecule in VASP, in several spin states (r²SCAN, r²SCAN+rVV10, PBEsol, RPBE) (2 atoms): 57 s on 16 vCPUs (AMD EPYC).", "r²SCAN single point in VASP, with Bader's charges by critic2 (64 atoms): 206 s on 32 vCPUs (Intel Xeon)."]}